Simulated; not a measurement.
{"material": "amorphous Hf₀.₆Ga₀.₄O₁.₈ on Si", "family": "amorphous insulators on silicon, germanium and other cubic channels", "design": {"channel": "Si", "host": "Hf", "guest": "Ga", "share": 0.4, "nitrogen": 0}, "what": "one periodic stack of amorphous Hf₀.₆Ga₀.₄O₁.₈ and Si(001), with two interfaces", "formula": "Ga16Hf24O88Si88", "method": "A stack is periodic, with two abrupt interfaces on Si(001), and has no native oxide, interlayer, hydrogen or fixed charge. The insulator has just enough extra anions to take the electrons of the faces' cut bonds. The insulator was melted and quenched between the faces by the learned potential PET-MAD, with every mass set to 25 u, under restraints that keep the channel whole, its back bonds free of anions, the anions apart and the film unpolarised. Then r²SCAN relaxed it for up to about eight steps at one k-point, with the channel's inner planes held, and lined up the two sides by the potentials at their atoms. The insulator's edges are medians over 6 cells of the glass alone, which PET-MAD quenched and r²SCAN relaxed. They are from PBE0 with 1/ε∞ of exact exchange, in one snapshot of PET-MAD's zero-point and 300 K vibrations. The channel's edges are HSE06's at r²SCAN's lattice, with the valence edge raised as spin–orbit coupling raises r²SCAN's. The code is our DFT code, but for the channel's lattice and spin–orbit shift and the glass's ε∞, which are VASP's.", "check_against_measurements": {"summary": "This method failed its check, against internal photoemission from one group on 12 channels and photoemission from seven groups on silicon. Between channels, a change in the insulator's conduction edge over the channel's valence edge was 0.68 eV off (root mean square), where 0.5 was allowed and predicting no change gives 0.70. A change of insulator was 0.69 eV off for electrons, against 0.64, and 0.87 for holes, against 0.92. Without silica, both were about twice as far off as predicting no change. Against internal photoemission, the conduction edges of insulators other than silica lay 0.5 eV too low on silicon, on average, and 0.5 eV too high on germanium. Barriers for holes were 0.7 eV too high on average, and Al₂O₃'s and HfO₂'s on silicon 0.9 to 2.3 eV too high. Nine of the alloy channels weren't compared, SiGe among them. The channel's gap, which the barrier for electrons subtracts, is unchecked, as are the density, the permittivity and the bonds.", "properties": {}}, "caveats": ["The potential feels no long-range field, and it sets where the ions near the interface end up, and so the interface's dipole. Melting eight pairs again in r²SCAN moved their mean barriers by up to 0.7 eV, and the standard errors leave that out.", "A stack has a gap if r²SCAN gives it over 0.3 eV at its one k-point. The others are averaged in, and the mean is unsound if they are the majority.", "By our own rule, a cell is partly crystallised if its cations' strongest Bragg peak is over half a perfect crystal's. Glassy ones have 0.15 to 0.4 of it, and some lie between.", "The hybrid's gaps of these glasses can miss those of real films by about 2 eV either way. Silica's is 9.9 eV against a measured 8.9 (Afanas'ev and Stesmans, 2000)."], "against_photoemission": "This very pair wasn't compared. In the check's HfO₂ on Si, the insulator's conduction edge over the channel's valence edge is 0.65 eV below the median of 3 series of measurements (whose values span 0.1 eV), and the barrier for holes is 1.12 eV above the median of 6 series of measurements (whose values span 0.6 eV). In the check's Hf₀.₇Si₀.₃O₂ on Si, the insulator's conduction edge over the channel's valence edge is 0.37 eV below the median of 2 series of measurements (whose values span 0.5 eV), and the barrier for holes is 1.20 eV above the median of 2 series of measurements (whose values span 0.6 eV). In the check's Hf₀.₉Si₀.₁O₂ on Si, the insulator's conduction edge over the channel's valence edge is 0.25 eV below one group's measured value, and the barrier for holes is 0.63 eV above one group's measured value. This design may miss by another amount.", "this_stack": {"electron_barrier_ev": 1.167, "hole_barrier_ev": 3.492, "r2scan_gap_at_one_k_point_ev": 1.273}, "mean_of_all_stacks": {"electron_barrier_ev": 0.793, "hole_barrier_ev": 3.866, "percent_with_a_gap": 90.0}, "partly_crystallised": false, "strongest_bragg_peak_of_the_cations": 0.216, "mean_atom_of_the_channel_faces": {"bonds_to_insulator_anions": 2.0, "bonds_to_insulator_cations": 0.0, "bonds_along_the_face": 0.0, "share_with_under_four_bonds": 0.0}, "largest_force_left_ev_angstrom": 0.232, "quench_ps": 13.8, "structure_from_learned_potential": {"lattice_angstrom": [[10.88, 0.0, 0.0], [0.0, 10.88, 0.0], [0.0, 0.0, 30.707]], "sites_fractional": [["Si", 0.9868, 0.9757, 0.4434], ["Si", 0.2791, 0.2575, 0.4469], ["Si", 0.9776, 0.4929, 0.4483], ["Si", 0.2816, 0.7659, 0.44], ["Si", 0.4794, 0.9849, 0.4385], ["Si", 0.7751, 0.2819, 0.4431], ["Si", 0.4921, 0.463, 0.4465], ["Si", 0.7617, 0.7872, 0.446], ["Si", 0.1265, 0.3767, 0.4063], ["Si", 0.3725, 0.1261, 0.3962], ["Si", 0.1254, 0.867, 0.399], ["Si", 0.3877, 0.616, 0.4016], ["Si", 0.6306, 0.3745, 0.3965], ["Si", 0.8811, 0.128, 0.4022], ["Si", 0.6275, 0.882, 0.3969], ["Si", 0.8662, 0.629, 0.4032], ["Si", 0.0054, 0.2528, 0.3572], ["Si", 0.246, 0.9979, 0.3542], ["Si", 0.9967, 0.745, 0.3556], ["Si", 0.2507, 0.4988, 0.3575], ["Si", 0.5022, 0.2496, 0.3536], ["Si", 0.7543, 0.0082, 0.3548], ["Si", 0.5034, 0.7481, 0.3551], ["Si", 0.7504, 0.5056, 0.3545], ["Si", 0.125, 0.125, 0.31], ["Si", 0.375, 0.375, 0.31], ["Si", 0.125, 0.625, 0.31], ["Si", 0.375, 0.875, 0.31], ["Si", 0.625, 0.125, 0.31], ["Si", 0.875, 0.375, 0.31], ["Si", 0.625, 0.625, 0.31], ["Si", 0.875, 0.875, 0.31], ["Si", 0.0, 0.0, 0.2657], ["Si", 0.25, 0.25, 0.2657], ["Si", 0.0, 0.5, 0.2657], ["Si", 0.25, 0.75, 0.2657], ["Si", 0.5, 0.0, 0.2657], ["Si", 0.75, 0.25, 0.2657], ["Si", 0.5, 0.5, 0.2657], ["Si", 0.75, 0.75, 0.2657], ["Si", 0.125, 0.375, 0.2214], ["Si", 0.375, 0.125, 0.2214], ["Si", 0.125, 0.875, 0.2214], ["Si", 0.375, 0.625, 0.2214], ["Si", 0.625, 0.375, 0.2214], ["Si", 0.875, 0.125, 0.2214], ["Si", 0.625, 0.875, 0.2214], ["Si", 0.875, 0.625, 0.2214], ["Si", 0.0, 0.25, 0.1772], ["Si", 0.25, 0.0, 0.1772], ["Si", 0.0, 0.75, 0.1772], ["Si", 0.25, 0.5, 0.1772], ["Si", 0.5, 0.25, 0.1772], ["Si", 0.75, 0.0, 0.1772], ["Si", 0.5, 0.75, 0.1772], ["Si", 0.75, 0.5, 0.1772], ["Si", 0.125, 0.125, 0.1329], ["Si", 0.375, 0.375, 0.1329], ["Si", 0.125, 0.625, 0.1329], ["Si", 0.375, 0.875, 0.1329], ["Si", 0.625, 0.125, 0.1329], ["Si", 0.875, 0.375, 0.1329], ["Si", 0.625, 0.625, 0.1329], ["Si", 0.875, 0.875, 0.1329], ["Si", 0.0011, 0.9969, 0.09], ["Si", 0.2537, 0.2431, 0.09], ["Si", 0.999, 0.5012, 0.0886], ["Si", 0.2494, 0.7501, 0.0863], ["Si", 0.4971, 0.9992, 0.0865], ["Si", 0.746, 0.2501, 0.0875], ["Si", 0.5006, 0.4966, 0.0857], ["Si", 0.7505, 0.748, 0.0894], ["Si", 0.1244, 0.3669, 0.0494], ["Si", 0.363, 0.1155, 0.0406], ["Si", 0.1173, 0.8734, 0.0427], ["Si", 0.3699, 0.6222, 0.0409], ["Si", 0.6201, 0.3612, 0.0383], ["Si", 0.8705, 0.116, 0.0477], ["Si", 0.6225, 0.8673, 0.0448], ["Si", 0.8717, 0.6226, 0.0438], ["Si", 0.0078, 0.2315, 0.0073], ["Si", 0.2038, 0.0212, 0.995], ["Si", 0.9744, 0.7673, 0.9989], ["Si", 0.2602, 0.466, 0.0028], ["Si", 0.4622, 0.2547, 0.994], ["Si", 0.7677, 0.973, 0.0028], ["Si", 0.5212, 0.7252, 0.9985], ["Si", 0.7303, 0.5144, 0.9992], ["Hf", 0.1949, 0.9101, 0.6084], ["O", 0.0632, 0.0881, 0.818], ["Ga", 0.2369, 0.4615, 0.7541], ["O", 0.4499, 0.4044, 0.8617], ["O", 0.2785, 0.6946, 0.9031], ["O", 0.5592, 0.4795, 0.4937], ["O", 0.5195, 0.0419, 0.4858], ["O", 0.8438, 0.4176, 0.7349], ["O", 0.9577, 0.156, 0.7349], ["Hf", 0.8126, 0.953, 0.906], ["O", 0.4387, 0.9478, 0.8969], ["O", 0.0206, 0.4093, 0.8016], ["O", 0.2005, 0.8351, 0.7787], ["Ga", 0.2927, 0.863, 0.9057], ["O", 0.2231, 0.618, 0.7215], ["O", 0.5534, 0.728, 0.6752], ["Ga", 0.5931, 0.3297, 0.8497], ["Hf", 0.2351, 0.2462, 0.6814], ["Ga", 0.9715, 0.5631, 0.8239], ["O", 0.734, 0.3733, 0.8792], ["O", 0.4721, 0.1975, 0.5545], ["Ga", 0.3681, 0.8325, 0.793], ["O", 0.9822, 0.9213, 0.8827], ["O", 0.7563, 0.1258, 0.7933], ["O", 0.6224, 0.6167, 0.9921], ["O", 0.2599, 0.7098, 0.4909], ["Hf", 0.3116, 0.144, 0.7958], ["O", 0.0246, 0.5711, 0.4905], ["O", 0.6371, 0.8314, 0.5908], ["Hf", 0.0937, 0.0793, 0.8818], ["O", 0.2805, 0.1507, 0.8653], ["O", 0.9316, 0.3026, 0.9701], ["O", 0.0592, 0.0145, 0.4864], ["O", 0.4359, 0.6687, 0.5746], ["Hf", 0.486, 0.2392, 0.6205], ["O", 0.3749, 0.1282, 0.656], ["O", 0.6238, 0.1115, 0.6189], ["Hf", 0.1164, 0.5988, 0.9129], ["O", 0.0196, 0.9316, 0.6195], ["O", 0.5921, 0.2651, 0.6847], ["Ga", 0.4286, 0.1198, 0.8965], ["O", 0.1045, 0.1331, 0.984], ["O", 0.6317, 0.3864, 0.7927], ["O", 0.0392, 0.6882, 0.8595], ["Hf", 0.7329, 0.5249, 0.7646], ["Hf", 0.4181, 0.6232, 0.7114], ["O", 0.7809, 0.4913, 0.9501], ["O", 0.2218, 0.5087, 0.5573], ["O", 0.4954, 0.7784, 0.9503], ["O", 0.3769, 0.8779, 0.4521], ["O", 0.2586, 0.1787, 0.4939], ["Hf", 0.5973, 0.33, 0.5308], ["Hf", 0.5251, 0.3391, 0.7394], ["Ga", 0.3823, 0.0741, 0.527], ["Ga", 0.151, 0.77, 0.7242], ["O", 0.7628, 0.0293, 0.5434], ["Hf", 0.0627, 0.8398, 0.8264], ["O", 0.9956, 0.1948, 0.5547], ["O", 0.366, 0.5935, 0.6523], ["O", 0.8925, 0.1277, 0.8978], ["Ga", 0.8961, 0.7803, 0.7515], ["O", 0.8788, 0.8774, 0.4561], ["O", 0.209, 0.4981, 0.8632], ["Ga", 0.5048, 0.771, 0.6189], ["O", 0.6905, 0.2447, 0.4842], ["O", 0.113, 0.1332, 0.6604], ["O", 0.7582, 0.6978, 0.7368], ["Ga", 0.1437, 0.6213, 0.5264], ["O", 0.5556, 0.166, 0.8595], ["O", 0.1883, 0.768, 0.5671], ["O", 0.7984, 0.5783, 0.8242], ["O", 0.8589, 0.1263, 0.6446], ["Ga", 0.1459, 0.3554, 0.8415], ["Hf", 0.5625, 0.7992, 0.8896], ["Hf", 0.3834, 0.5658, 0.8515], ["O", 0.6257, 0.881, 0.7796], ["O", 0.5721, 0.5239, 0.7288], ["Hf", 0.9847, 0.0087, 0.6757], ["O", 0.386, 0.3586, 0.4595], ["Hf", 0.3666, 0.9733, 0.6925], ["O", 0.878, 0.3834, 0.4607], ["O", 0.2193, 0.9755, 0.9442], ["O", 0.7157, 0.0203, 0.9564], ["Hf", 0.6328, 0.9096, 0.5349], ["O", 0.7368, 0.3075, 0.5695], ["O", 0.2456, 0.3199, 0.7948], ["O", 0.3622, 0.3904, 0.7175], ["O", 0.4756, 0.1904, 0.9473], ["O", 0.6712, 0.9472, 0.8643], ["O", 0.3785, 0.8853, 0.6322], ["O", 0.3142, 0.3369, 0.6297], ["O", 0.0324, 0.7099, 0.9554], ["Hf", 0.6942, 0.1066, 0.6758], ["O", 0.6854, 0.783, 0.4918], ["Hf", 0.6048, 0.0421, 0.8103], ["O", 0.2332, 0.0419, 0.5625], ["Ga", 0.9797, 0.3264, 0.7454], ["O", 0.0076, 0.679, 0.7789], ["O", 0.9981, 0.8348, 0.7092], ["Hf", 0.8348, 0.1588, 0.5785], ["O", 0.4144, 0.8073, 0.7341], ["O", 0.8762, 0.8769, 0.9817], ["O", 0.1979, 0.8938, 0.6811], ["O", 0.4409, 0.7512, 0.8382], ["O", 0.413, 0.9911, 0.8034], ["Ga", 0.9141, 0.0768, 0.7858], ["Hf", 0.641, 0.8419, 0.7185], ["O", 0.3702, 0.3722, 0.9889], ["Hf", 0.3581, 0.5018, 0.5984], ["O", 0.2008, 0.9209, 0.8597], ["Ga", 0.1162, 0.1199, 0.5265], ["O", 0.1827, 0.4952, 0.9597], ["O", 0.4349, 0.9114, 0.5428], ["O", 0.3595, 0.5579, 0.7859], ["O", 0.5738, 0.6083, 0.8812], ["O", 0.9522, 0.494, 0.8886], ["O", 0.9118, 0.9057, 0.7923], ["O", 0.5526, 0.0013, 0.7007], ["O", 0.7874, 0.9517, 0.6996], ["O", 0.5153, 0.4063, 0.5892], ["Ga", 0.3467, 0.7711, 0.5396], ["O", 0.069, 0.271, 0.8847], ["Hf", 0.8945, 0.3163, 0.9083], ["Hf", 0.7522, 0.5729, 0.8911], ["O", 0.7492, 0.7598, 0.9053], ["O", 0.4821, 0.1957, 0.777], ["O", 0.125, 0.3653, 0.7179], ["O", 0.2751, 0.1089, 0.7317]]}, "structure_after_r2scan": {"lattice_angstrom": [[10.88, 0.0, 0.0], [0.0, 10.88, 0.0], [0.0, 0.0, 30.707]], "sites_fractional": [["Si", 0.9879, 0.974, 0.4436], ["Si", 0.2794, 0.2566, 0.4428], ["Si", 0.9759, 0.489, 0.4472], ["Si", 0.2802, 0.7653, 0.4383], ["Si", 0.4816, 0.98, 0.4336], ["Si", 0.7712, 0.2813, 0.4414], ["Si", 0.489, 0.4636, 0.4436], ["Si", 0.7631, 0.7852, 0.4446], ["Si", 0.1248, 0.3748, 0.4053], ["Si", 0.3746, 0.1252, 0.3936], ["Si", 0.1241, 0.867, 0.3985], ["Si", 0.3854, 0.6154, 0.4002], ["Si", 0.63, 0.3754, 0.3951], ["Si", 0.8803, 0.1267, 0.4029], ["Si", 0.6302, 0.8763, 0.3947], ["Si", 0.8664, 0.6269, 0.403], ["Si", 0.0032, 0.2511, 0.3567], ["Si", 0.2454, 0.9964, 0.3533], ["Si", 0.9957, 0.7444, 0.3552], ["Si", 0.2489, 0.4971, 0.3566], ["Si", 0.5032, 0.2505, 0.3522], ["Si", 0.7554, 0.0076, 0.3543], ["Si", 0.5019, 0.7464, 0.3539], ["Si", 0.7509, 0.5058, 0.3537], ["Si", 0.125, 0.125, 0.31], ["Si", 0.375, 0.375, 0.31], ["Si", 0.125, 0.625, 0.31], ["Si", 0.375, 0.875, 0.31], ["Si", 0.625, 0.125, 0.31], ["Si", 0.875, 0.375, 0.31], ["Si", 0.625, 0.625, 0.31], ["Si", 0.875, 0.875, 0.31], ["Si", 0.0, 0.0, 0.2657], ["Si", 0.25, 0.25, 0.2657], ["Si", 0.0, 0.5, 0.2657], ["Si", 0.25, 0.75, 0.2657], ["Si", 0.5, 0.0, 0.2657], ["Si", 0.75, 0.25, 0.2657], ["Si", 0.5, 0.5, 0.2657], ["Si", 0.75, 0.75, 0.2657], ["Si", 0.125, 0.375, 0.2214], ["Si", 0.375, 0.125, 0.2214], ["Si", 0.125, 0.875, 0.2214], ["Si", 0.375, 0.625, 0.2214], ["Si", 0.625, 0.375, 0.2214], ["Si", 0.875, 0.125, 0.2214], ["Si", 0.625, 0.875, 0.2214], ["Si", 0.875, 0.625, 0.2214], ["Si", 0.0, 0.25, 0.1772], ["Si", 0.25, 0.0, 0.1772], ["Si", 0.0, 0.75, 0.1772], ["Si", 0.25, 0.5, 0.1772], ["Si", 0.5, 0.25, 0.1772], ["Si", 0.75, 0.0, 0.1772], ["Si", 0.5, 0.75, 0.1772], ["Si", 0.75, 0.5, 0.1772], ["Si", 0.125, 0.125, 0.1329], ["Si", 0.375, 0.375, 0.1329], ["Si", 0.125, 0.625, 0.1329], ["Si", 0.375, 0.875, 0.1329], ["Si", 0.625, 0.125, 0.1329], ["Si", 0.875, 0.375, 0.1329], ["Si", 0.625, 0.625, 0.1329], ["Si", 0.875, 0.875, 0.1329], ["Si", 0.9999, 0.9998, 0.09], ["Si", 0.252, 0.2461, 0.0906], ["Si", 0.9982, 0.5039, 0.0888], ["Si", 0.2496, 0.7525, 0.0867], ["Si", 0.4969, 0.001, 0.0869], ["Si", 0.7455, 0.2527, 0.088], ["Si", 0.5006, 0.5, 0.0862], ["Si", 0.7505, 0.7499, 0.0893], ["Si", 0.128, 0.3744, 0.0498], ["Si", 0.3658, 0.1232, 0.0418], ["Si", 0.1218, 0.8808, 0.0428], ["Si", 0.3729, 0.6285, 0.0412], ["Si", 0.624, 0.3704, 0.0392], ["Si", 0.8727, 0.1238, 0.0475], ["Si", 0.6254, 0.8732, 0.0447], ["Si", 0.8761, 0.6301, 0.0432], ["Si", 0.0128, 0.2401, 0.0082], ["Si", 0.2079, 0.0333, 0.9966], ["Si", 0.9788, 0.7786, 0.9991], ["Si", 0.2631, 0.4749, 0.0031], ["Si", 0.4658, 0.2672, 0.9979], ["Si", 0.77, 0.9817, 0.0034], ["Si", 0.5257, 0.7312, 0.999], ["Si", 0.7343, 0.5237, 0.9997], ["Hf", 0.2032, 0.9135, 0.6082], ["O", 0.0878, 0.1024, 0.8224], ["Ga", 0.2432, 0.475, 0.7575], ["O", 0.4616, 0.4231, 0.8691], ["O", 0.2912, 0.7126, 0.9039], ["O", 0.5557, 0.4851, 0.4909], ["O", 0.5255, 0.0345, 0.481], ["O", 0.8572, 0.463, 0.7389], ["O", 0.9544, 0.1928, 0.7429], ["Hf", 0.8246, 0.9721, 0.9074], ["O", 0.4541, 0.9647, 0.8992], ["O", 0.0465, 0.449, 0.8007], ["O", 0.2166, 0.8645, 0.7795], ["Ga", 0.3089, 0.8795, 0.9078], ["O", 0.233, 0.6368, 0.7286], ["O", 0.5544, 0.7418, 0.6742], ["Ga", 0.605, 0.3518, 0.8556], ["Hf", 0.2358, 0.2604, 0.6878], ["Ga", 0.9881, 0.5991, 0.8201], ["O", 0.7527, 0.3952, 0.8794], ["O", 0.462, 0.1925, 0.5426], ["Ga", 0.3836, 0.8536, 0.7954], ["O", 0.9978, 0.9411, 0.8854], ["O", 0.7756, 0.1601, 0.8095], ["O", 0.6241, 0.6217, 0.9898], ["O", 0.2604, 0.7093, 0.4897], ["Hf", 0.3084, 0.1497, 0.8029], ["O", 0.023, 0.5675, 0.4897], ["O", 0.6345, 0.8464, 0.5878], ["Hf", 0.1094, 0.098, 0.8899], ["O", 0.294, 0.17, 0.8718], ["O", 0.9406, 0.3203, 0.9723], ["O", 0.0564, 0.0036, 0.4887], ["O", 0.4371, 0.6711, 0.5762], ["Hf", 0.4285, 0.2245, 0.6056], ["O", 0.3425, 0.1247, 0.653], ["O", 0.5942, 0.1728, 0.6205], ["Hf", 0.1266, 0.619, 0.9134], ["O", 0.0332, 0.958, 0.6219], ["O", 0.6279, 0.2728, 0.7096], ["Ga", 0.4435, 0.1371, 0.9015], ["O", 0.1068, 0.1425, 0.9821], ["O", 0.6393, 0.4213, 0.7996], ["O", 0.0643, 0.7116, 0.8562], ["Hf", 0.7357, 0.5565, 0.7675], ["Hf", 0.4229, 0.6376, 0.7126], ["O", 0.7908, 0.5032, 0.9509], ["O", 0.2174, 0.5208, 0.5588], ["O", 0.5002, 0.7891, 0.9512], ["O", 0.374, 0.8795, 0.449], ["O", 0.2537, 0.1699, 0.4878], ["Hf", 0.5919, 0.337, 0.5277], ["Hf", 0.5253, 0.3615, 0.7506], ["Ga", 0.3779, 0.0633, 0.5173], ["Ga", 0.1459, 0.7841, 0.7295], ["O", 0.7518, 0.0488, 0.5437], ["Hf", 0.078, 0.8738, 0.8276], ["O", 0.9985, 0.2032, 0.551], ["O", 0.365, 0.5982, 0.6549], ["O", 0.9095, 0.1453, 0.9037], ["Ga", 0.8946, 0.8259, 0.7534], ["O", 0.8797, 0.8752, 0.4551], ["O", 0.2241, 0.5164, 0.8657], ["Ga", 0.508, 0.7827, 0.6181], ["O", 0.6802, 0.2453, 0.4812], ["O", 0.0941, 0.1662, 0.6706], ["O", 0.7618, 0.7319, 0.7399], ["Ga", 0.14, 0.6259, 0.5246], ["O", 0.5746, 0.188, 0.8677], ["O", 0.1884, 0.7751, 0.566], ["O", 0.8173, 0.6107, 0.8249], ["O", 0.8428, 0.1473, 0.6394], ["Ga", 0.1577, 0.3781, 0.8435], ["Hf", 0.5774, 0.8161, 0.8918], ["Hf", 0.3982, 0.5823, 0.8545], ["O", 0.6425, 0.9335, 0.7749], ["O", 0.5767, 0.545, 0.7315], ["Hf", 0.969, 0.0377, 0.6741], ["O", 0.3842, 0.3581, 0.4575], ["Hf", 0.3616, 0.9817, 0.6942], ["O", 0.8748, 0.3813, 0.46], ["O", 0.2287, 0.9909, 0.9452], ["O", 0.7189, 0.029, 0.9566], ["Hf", 0.633, 0.9183, 0.5308], ["O", 0.7404, 0.3313, 0.5625], ["O", 0.2501, 0.3276, 0.797], ["O", 0.3666, 0.3998, 0.7195], ["O", 0.4924, 0.1991, 0.9528], ["O", 0.6836, 0.9612, 0.865], ["O", 0.3843, 0.899, 0.6283], ["O", 0.2966, 0.3455, 0.6313], ["O", 0.0364, 0.7285, 0.9543], ["Hf", 0.6794, 0.1347, 0.6743], ["O", 0.6885, 0.785, 0.491], ["Hf", 0.6188, 0.0748, 0.8154], ["O", 0.2395, 0.0513, 0.5618], ["Ga", 0.9837, 0.3592, 0.7476], ["O", 0.0174, 0.7203, 0.7747], ["O", 0.0038, 0.8825, 0.7128], ["Hf", 0.834, 0.1823, 0.5739], ["O", 0.4358, 0.823, 0.7374], ["O", 0.8816, 0.8896, 0.9826], ["O", 0.2168, 0.8746, 0.6809], ["O", 0.4578, 0.7666, 0.8386], ["O", 0.4271, 0.01, 0.808], ["Ga", 0.9283, 0.1119, 0.794], ["Hf", 0.6402, 0.8661, 0.7171], ["O", 0.3696, 0.3789, 0.9877], ["Hf", 0.3508, 0.5089, 0.6008], ["O", 0.2181, 0.9433, 0.862], ["Ga", 0.1164, 0.1178, 0.525], ["O", 0.1861, 0.5134, 0.9607], ["O", 0.4333, 0.9084, 0.5376], ["O", 0.3761, 0.5571, 0.7891], ["O", 0.5928, 0.6269, 0.8811], ["O", 0.9662, 0.5177, 0.8906], ["O", 0.9202, 0.9396, 0.7969], ["O", 0.5456, 0.0123, 0.691], ["O", 0.7823, 0.9802, 0.6967], ["O", 0.4876, 0.3951, 0.5834], ["Ga", 0.3477, 0.7665, 0.5391], ["O", 0.0766, 0.2898, 0.8842], ["Hf", 0.9071, 0.3377, 0.9106], ["Hf", 0.7713, 0.5934, 0.8927], ["O", 0.7636, 0.7782, 0.9075], ["O", 0.4823, 0.2203, 0.789], ["O", 0.1291, 0.3895, 0.7198], ["O", 0.2882, 0.1201, 0.7347]]}, "definitions": "The barrier for holes is the channel's valence edge less the insulator's, and that for electrons is the insulator's conduction edge less the channel's. By our own rule, the glass's valence edge passes over one filled level for every 20 anions, which in oxides usually puts it 0.2 to 0.7 eV under the highest, and with nitrogen can put it further. Its conduction edge passes over up to as many empty levels that are spread over fewer than ten atoms.", "run_times": ["r²SCAN and HSE06 on the channel's crystal in our DFT code (8 atoms): 26 s on 16 vCPUs (Intel Xeon).", "melt, quench and vibrations of the glass with PET-MAD, 6 runs (112 atoms): 1,640 to 2,486 s each on 4 vCPUs (AMD EPYC).", "r²SCAN relaxation of the glass in our DFT code, 6 runs (112 atoms): 163 to 326 s each on 16 vCPUs (AMD EPYC, Intel Xeon).", "levels of the glass in our DFT code, once with HSE06 and twice with dielectric-dependent PBE0, 6 runs (112 atoms): 487 to 642 s each on 16 vCPUs (AMD EPYC).", "melt and quench of the insulator on the channel with PET-MAD, 10 runs (216 atoms): 595 to 1,636 s each on 16 vCPUs (AMD EPYC, Intel Xeon).", "r²SCAN relaxation of the stack in our DFT code, 10 runs (216 atoms): 131 to 555 s each on 16 vCPUs (AMD EPYC, Intel Xeon)."]}